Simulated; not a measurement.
{"material": "amorphous Zr₀.₈Ho₀.₂O₁.₉ on 4H-SiC", "family": "amorphous insulators on GaN and silicon carbide", "design": {"channel": "4H-SiC", "host": "Zr", "guest": "Ho", "share": 0.2, "nitrogen": 0}, "what": "one periodic stack of amorphous Zr₀.₈Ho₀.₂O₁.₉ and 4H-SiC(0001), with two interfaces", "formula": "Ho6Zr24C120H24O69Si120", "method": "Quenched from the melt with the learned potential PET-MAD, and partly relaxed in r²SCAN (our DFT code) with the channel's inner planes held. The barriers use this stack's line-up, HSE06 edges for the channel, and dielectric-dependent PBE0 edges for the vibrating glass. The channel is two mirrored halves, whose backs are capped with hydrogen and face each other across a gap.", "check_against_measurements": {"summary": "Barriers for holes were compared with 18 photoemission values from three groups, mostly of simple oxides on GaN. A change of insulator within one group's values was 0.63 eV off, against 1.03 eV for predicting no change, but among the metal oxides alone it was hardly better than predicting no change. Barriers for electrons failed the same check (1.6 eV off, no better than no change), and oxynitrides, the interface's own dipole and the other properties are unchecked.", "properties": {"barrier for holes": {"bar": "missed, with an error in a change of 0.63 eV, where 0.5 was allowed and predicting no change gives 1.03", "least_change_taken_as_resolved": "0.65 eV"}}, "failed": {"barrier for electrons": "an error in a change of 1.63 eV, against a bar of 0.50 and 1.60 for predicting no change"}}, "known_limit": "Against 12 measured cases on GaN and SiC, ten of this method's conduction edges were within about 0.8 eV, as often high as low. MgO's was about 3 eV too low, and that of an oxide of Al and Ti 1.5 eV too high. So a change in the barrier for electrons between insulators was no better than predicting none. Where our DFT code holds a lanthanide's 4f shell in the core, it uses pslibrary's PAW files with an added f projector. That projector was set by agreement with VASP, so a repeat in VASP isn't wholly independent.", "caveats": ["The learned potential treated Ho as Y. DFT has Ho with its 4f shell in the core, so the edges leave out any 4f levels.", "By our own rule, a cell is partly crystallised if its cations' strongest Bragg peak is over half a perfect crystal's. Glassy ones have 0.15 to 0.4 of it, and some lie between.", "The hybrid's gaps of these glasses can miss those of real films by about 2 eV either way. Silica's is 9.9 eV against a measured 8.9 (Afanas'ev and Stesmans, 2000), and MgO's barriers on GaN are 2.3 eV for holes and 0.1 for electrons, against a measured 1.2 and 2.8 (Supardan and colleagues, 2019)."], "quench_ps": 13.8, "partly_crystallised": false, "strongest_bragg_peak_of_the_cations": 0.356, "barriers_ev": {"electrons": 0.203, "holes": 2.34}, "r2scan_gap_at_one_k_point_ev": 2.2, "largest_force_left_ev_angstrom": 0.102, "structure_from_learned_potential": {"lattice_angstrom": [[9.228, 5.328, 0.0], [-9.228, 5.328, 0.0], [0.0, 0.0, 42.338]], "sites_fractional": [["Si", 0.9993, 0.5049, 0.6479], ["Si", 0.1682, 0.84, 0.648], ["Si", 0.9984, 0.003, 0.648], ["Si", 0.1672, 0.3398, 0.6466], ["Si", 0.3345, 0.6744, 0.6463], ["Si", 0.3323, 0.1731, 0.6477], ["Si", 0.4986, 0.5041, 0.6472], ["Si", 0.6693, 0.8368, 0.6477], ["Si", 0.4978, 0.0034, 0.6478], ["Si", 0.6666, 0.3395, 0.6473], ["Si", 0.8355, 0.6717, 0.6466], ["Si", 0.838, 0.1768, 0.6482], ["C", 0.1661, 0.6717, 0.633], ["C", 0.334, 0.0064, 0.6328], ["C", 0.1649, 0.1705, 0.633], ["C", 0.3335, 0.5053, 0.6322], ["C", 0.5027, 0.8391, 0.6327], ["C", 0.499, 0.3375, 0.6325], ["C", 0.6663, 0.6694, 0.6325], ["C", 0.8343, 0.0061, 0.6332], ["C", 0.6673, 0.1708, 0.6337], ["C", 0.8339, 0.5038, 0.6324], ["C", 0.0019, 0.8393, 0.6325], ["C", 0.0018, 0.3397, 0.6324], ["Si", 0.1662, 0.6674, 0.5881], ["Si", 0.3335, 0.0012, 0.5881], ["Si", 0.1661, 0.1669, 0.588], ["Si", 0.3333, 0.5008, 0.5877], ["Si", 0.5007, 0.8345, 0.588], ["Si", 0.4998, 0.3339, 0.5879], ["Si", 0.6663, 0.6669, 0.5879], ["Si", 0.8335, 0.0011, 0.5882], ["Si", 0.6667, 0.1671, 0.5884], ["Si", 0.8334, 0.5005, 0.5879], ["Si", 0.0006, 0.8346, 0.588], ["Si", 0.0002, 0.3343, 0.5878], ["C", 0.1667, 0.5, 0.5731], ["C", 0.3333, 0.8333, 0.5731], ["C", 0.1667, 1.0, 0.5731], ["C", 0.3333, 0.3333, 0.5731], ["C", 0.5, 0.6667, 0.5731], ["C", 0.5, 0.1667, 0.5731], ["C", 0.6667, 0.5, 0.5731], ["C", 0.8333, 0.8333, 0.5731], ["C", 0.6667, 1.0, 0.5731], ["C", 0.8333, 0.3333, 0.5731], ["C", 0.0, 0.6667, 0.5731], ["C", 0.0, 0.1667, 0.5731], ["Si", 0.1667, 0.5, 0.5283], ["Si", 0.3333, 0.8333, 0.5283], ["Si", 0.1667, 1.0, 0.5283], ["Si", 0.3333, 0.3333, 0.5283], ["Si", 0.5, 0.6667, 0.5283], ["Si", 0.5, 0.1667, 0.5283], ["Si", 0.6667, 0.5, 0.5283], ["Si", 0.8333, 0.8333, 0.5283], ["Si", 0.6667, 1.0, 0.5283], ["Si", 0.8333, 0.3333, 0.5283], ["Si", 0.0, 0.6667, 0.5283], ["Si", 0.0, 0.1667, 0.5283], ["C", 0.1667, 0.6667, 0.5134], ["C", 0.3333, 0.0, 0.5134], ["C", 0.1667, 0.1667, 0.5134], ["C", 0.3333, 0.5, 0.5134], ["C", 0.5, 0.8333, 0.5134], ["C", 0.5, 0.3333, 0.5134], ["C", 0.6667, 0.6667, 0.5134], ["C", 0.8333, 0.0, 0.5134], ["C", 0.6667, 0.1667, 0.5134], ["C", 0.8333, 0.5, 0.5134], ["C", 0.0, 0.8333, 0.5134], ["C", 0.0, 0.3333, 0.5134], ["Si", 0.1667, 0.6667, 0.4688], ["Si", 0.3333, 0.0, 0.4688], ["Si", 0.1667, 0.1667, 0.4688], ["Si", 0.3333, 0.5, 0.4688], ["Si", 0.5, 0.8333, 0.4688], ["Si", 0.5, 0.3333, 0.4688], ["Si", 0.6667, 0.6667, 0.4688], ["Si", 0.8333, 0.0, 0.4688], ["Si", 0.6667, 0.1667, 0.4688], ["Si", 0.8333, 0.5, 0.4688], ["Si", 0.0, 0.8333, 0.4688], ["Si", 0.0, 0.3333, 0.4688], ["C", 1.0, 0.5, 0.4541], ["C", 0.1667, 0.8333, 0.4541], ["C", 0.0, 0.0, 0.4541], ["C", 0.1667, 0.3333, 0.4541], ["C", 0.3333, 0.6667, 0.4541], ["C", 0.3333, 0.1667, 0.4541], ["C", 0.5, 0.5, 0.4541], ["C", 0.6667, 0.8333, 0.4541], ["C", 0.5, 1.0, 0.4541], ["C", 0.6667, 0.3333, 0.4541], ["C", 0.8333, 0.6667, 0.4541], ["C", 0.8333, 0.1667, 0.4541], ["Si", 1.0, 0.5, 0.4094], ["Si", 0.1667, 0.8333, 0.4094], ["Si", 0.0, 0.0, 0.4094], ["Si", 0.1667, 0.3333, 0.4094], ["Si", 0.3333, 0.6667, 0.4094], ["Si", 0.3333, 0.1667, 0.4094], ["Si", 0.5, 0.5, 0.4094], ["Si", 0.6667, 0.8333, 0.4094], ["Si", 0.5, 1.0, 0.4094], ["Si", 0.6667, 0.3333, 0.4094], ["Si", 0.8333, 0.6667, 0.4094], ["Si", 0.8333, 0.1667, 0.4094], ["C", 0.1667, 0.6667, 0.3945], ["C", 0.3333, 0.0, 0.3945], ["C", 0.1667, 0.1667, 0.3945], ["C", 0.3333, 0.5, 0.3945], ["C", 0.5, 0.8333, 0.3945], ["C", 0.5, 0.3333, 0.3945], ["C", 0.6667, 0.6667, 0.3945], ["C", 0.8333, 0.0, 0.3945], ["C", 0.6667, 0.1667, 0.3945], ["C", 0.8333, 0.5, 0.3945], ["C", 0.0, 0.8333, 0.3945], ["C", 0.0, 0.3333, 0.3945], ["H", 0.1667, 0.6667, 0.3692], ["H", 0.3333, 0.0, 0.3692], ["H", 0.1667, 0.1667, 0.3692], ["H", 0.3333, 0.5, 0.3692], ["H", 0.5, 0.8333, 0.3692], ["H", 0.5, 0.3333, 0.3692], ["H", 0.6667, 0.6667, 0.3692], ["H", 0.8333, 0.0, 0.3692], ["H", 0.6667, 0.1667, 0.3692], ["H", 0.8333, 0.5, 0.3692], ["H", 0.0, 0.8333, 0.3692], ["H", 0.0, 0.3333, 0.3692], ["Si", 0.0038, 0.5017, 0.0009], ["Si", 0.1693, 0.8347, 0.9997], ["Si", 0.999, 0.9996, 0.0003], ["Si", 0.1734, 0.3365, 0.0007], ["Si", 0.3395, 0.6661, 0.9982], ["Si", 0.3332, 0.1647, 1.0], ["Si", 0.5042, 0.5017, 0.0013], ["Si", 0.6694, 0.8336, 0.998], ["Si", 0.4998, 0.0015, 0.9975], ["Si", 0.6724, 0.3369, 0.9995], ["Si", 0.836, 0.6675, 0.9994], ["Si", 0.8339, 0.1662, 0.9995], ["C", 0.1723, 0.6685, 0.0138], ["C", 0.3354, 0.0004, 0.0146], ["C", 0.1677, 0.1657, 0.0148], ["C", 0.3382, 0.5023, 0.0156], ["C", 0.5036, 0.8359, 0.0129], ["C", 0.502, 0.3325, 0.0142], ["C", 0.6704, 0.6695, 0.0145], ["C", 0.8324, 0.9993, 0.0146], ["C", 0.6674, 0.1676, 0.0136], ["C", 0.8359, 0.502, 0.015], ["C", 0.0016, 0.8336, 0.0145], ["C", 0.0019, 0.3329, 0.0146], ["Si", 0.1682, 0.6672, 0.059], ["Si", 0.3339, 0.0001, 0.0592], ["Si", 0.1668, 0.1662, 0.0594], ["Si", 0.3341, 0.5008, 0.0596], ["Si", 0.5008, 0.834, 0.0584], ["Si", 0.5003, 0.3329, 0.0593], ["Si", 0.6675, 0.6678, 0.0593], ["Si", 0.8326, 0.9995, 0.0592], ["Si", 0.6666, 0.1667, 0.0588], ["Si", 0.8335, 0.5003, 0.0595], ["Si", 0.0002, 0.8332, 0.0593], ["Si", 1.0, 0.333, 0.0593], ["C", 0.1667, 0.5, 0.0742], ["C", 0.3333, 0.8333, 0.0742], ["C", 0.1667, 1.0, 0.0742], ["C", 0.3333, 0.3333, 0.0742], ["C", 0.5, 0.6667, 0.0742], ["C", 0.5, 0.1667, 0.0742], ["C", 0.6667, 0.5, 0.0742], ["C", 0.8333, 0.8333, 0.0742], ["C", 0.6667, 1.0, 0.0742], ["C", 0.8333, 0.3333, 0.0742], ["C", 0.0, 0.6667, 0.0742], ["C", 0.0, 0.1667, 0.0742], ["Si", 0.1667, 0.5, 0.1189], ["Si", 0.3333, 0.8333, 0.1189], ["Si", 0.1667, 1.0, 0.1189], ["Si", 0.3333, 0.3333, 0.1189], ["Si", 0.5, 0.6667, 0.1189], ["Si", 0.5, 0.1667, 0.1189], ["Si", 0.6667, 0.5, 0.1189], ["Si", 0.8333, 0.8333, 0.1189], ["Si", 0.6667, 1.0, 0.1189], ["Si", 0.8333, 0.3333, 0.1189], ["Si", 0.0, 0.6667, 0.1189], ["Si", 0.0, 0.1667, 0.1189], ["C", 0.1667, 0.6667, 0.1338], ["C", 0.3333, 0.0, 0.1338], ["C", 0.1667, 0.1667, 0.1338], ["C", 0.3333, 0.5, 0.1338], ["C", 0.5, 0.8333, 0.1338], ["C", 0.5, 0.3333, 0.1338], ["C", 0.6667, 0.6667, 0.1338], ["C", 0.8333, 0.0, 0.1338], ["C", 0.6667, 0.1667, 0.1338], ["C", 0.8333, 0.5, 0.1338], ["C", 0.0, 0.8333, 0.1338], ["C", 0.0, 0.3333, 0.1338], ["Si", 0.1667, 0.6667, 0.1784], ["Si", 0.3333, 0.0, 0.1784], ["Si", 0.1667, 0.1667, 0.1784], ["Si", 0.3333, 0.5, 0.1784], ["Si", 0.5, 0.8333, 0.1784], ["Si", 0.5, 0.3333, 0.1784], ["Si", 0.6667, 0.6667, 0.1784], ["Si", 0.8333, 0.0, 0.1784], ["Si", 0.6667, 0.1667, 0.1784], ["Si", 0.8333, 0.5, 0.1784], ["Si", 0.0, 0.8333, 0.1784], ["Si", 0.0, 0.3333, 0.1784], ["C", 1.0, 0.5, 0.1932], ["C", 0.1667, 0.8333, 0.1932], ["C", 0.0, 0.0, 0.1932], ["C", 0.1667, 0.3333, 0.1932], ["C", 0.3333, 0.6667, 0.1932], ["C", 0.3333, 0.1667, 0.1932], ["C", 0.5, 0.5, 0.1932], ["C", 0.6667, 0.8333, 0.1932], ["C", 0.5, 1.0, 0.1932], ["C", 0.6667, 0.3333, 0.1932], ["C", 0.8333, 0.6667, 0.1932], ["C", 0.8333, 0.1667, 0.1932], ["Si", 1.0, 0.5, 0.2379], ["Si", 0.1667, 0.8333, 0.2379], ["Si", 0.0, 0.0, 0.2379], ["Si", 0.1667, 0.3333, 0.2379], ["Si", 0.3333, 0.6667, 0.2379], ["Si", 0.3333, 0.1667, 0.2379], ["Si", 0.5, 0.5, 0.2379], ["Si", 0.6667, 0.8333, 0.2379], ["Si", 0.5, 1.0, 0.2379], ["Si", 0.6667, 0.3333, 0.2379], ["Si", 0.8333, 0.6667, 0.2379], ["Si", 0.8333, 0.1667, 0.2379], ["C", 0.1667, 0.6667, 0.2528], ["C", 0.3333, 0.0, 0.2528], ["C", 0.1667, 0.1667, 0.2528], ["C", 0.3333, 0.5, 0.2528], ["C", 0.5, 0.8333, 0.2528], ["C", 0.5, 0.3333, 0.2528], ["C", 0.6667, 0.6667, 0.2528], ["C", 0.8333, 0.0, 0.2528], ["C", 0.6667, 0.1667, 0.2528], ["C", 0.8333, 0.5, 0.2528], ["C", 0.0, 0.8333, 0.2528], ["C", 0.0, 0.3333, 0.2528], ["H", 0.1667, 0.6667, 0.278], ["H", 0.3333, 0.0, 0.278], ["H", 0.1667, 0.1667, 0.278], ["H", 0.3333, 0.5, 0.278], ["H", 0.5, 0.8333, 0.278], ["H", 0.5, 0.3333, 0.278], ["H", 0.6667, 0.6667, 0.278], ["H", 0.8333, 0.0, 0.278], ["H", 0.6667, 0.1667, 0.278], ["H", 0.8333, 0.5, 0.278], ["H", 0.0, 0.8333, 0.278], ["H", 0.0, 0.3333, 0.278], ["O", 0.4835, 0.4971, 0.6865], ["Zr", 0.5334, 0.366, 0.7178], ["O", 0.1771, 0.6007, 0.865], ["O", 0.3371, 0.1624, 0.9604], ["O", 0.1527, 0.5077, 0.7428], ["O", 0.3362, 0.3533, 0.7389], ["O", 0.6219, 0.6441, 0.7991], ["Zr", 0.501, 0.3345, 0.9323], ["O", 0.6963, 0.7041, 0.9004], ["Zr", 0.7862, 0.5786, 0.7792], ["O", 0.2245, 0.136, 0.8537], ["O", 0.9902, 0.4955, 0.6865], ["O", 0.6635, 0.2395, 0.8193], ["O", 0.8288, 0.1567, 0.9606], ["Ho", 0.0263, 0.2101, 0.9311], ["Zr", 0.326, 0.5342, 0.7154], ["O", 0.7325, 0.8916, 0.7458], ["Zr", 0.2563, 0.9795, 0.9244], ["O", 0.1689, 0.0225, 0.7409], ["O", 0.3416, 0.0653, 0.7968], ["Zr", 0.564, 0.1582, 0.7748], ["O", 0.7379, 0.2358, 0.7428], ["O", 0.8379, 0.6693, 0.9603], ["Ho", 0.6757, 0.0216, 0.7162], ["Zr", 0.0524, 0.721, 0.863], ["O", 0.6591, 0.3485, 0.6857], ["Zr", 0.4992, 0.6512, 0.9287], ["Zr", 0.8817, 0.8339, 0.9266], ["O", 0.9127, 0.5001, 0.8682], ["O", 0.9301, 0.8312, 0.8567], ["O", 0.6778, 0.8673, 0.8384], ["Ho", 0.3987, 0.7516, 0.855], ["O", 0.4911, 0.9532, 0.8272], ["O", 0.7662, 0.087, 0.7923], ["O", 0.8601, 0.0103, 0.9017], ["O", 0.9178, 0.5092, 0.762], ["O", 0.1817, 0.8524, 0.6863], ["Zr", 0.0293, 0.3924, 0.8633], ["O", 0.0355, 0.0484, 0.8051], ["O", 0.0865, 0.7458, 0.8141], ["O", 0.2023, 0.804, 0.7571], ["O", 0.999, 0.5062, 0.9627], ["O", 0.4874, 0.9946, 0.6869], ["Zr", 0.1301, 0.9303, 0.7851], ["O", 0.1858, 0.3404, 0.963], ["O", 0.1741, 0.8482, 0.9612], ["O", 0.2549, 0.8804, 0.8781], ["O", 0.6722, 0.8258, 0.9575], ["O", 0.683, 0.8409, 0.6863], ["O", 0.4496, 0.6292, 0.7521], ["Zr", 0.1465, 0.6163, 0.7837], ["Zr", 0.0169, 0.0478, 0.8625], ["O", 0.4556, 0.1636, 0.7354], ["O", 0.4161, 0.4393, 0.9075], ["Ho", 0.571, 0.8268, 0.7838], ["O", 0.6804, 0.4242, 0.9031], ["O", 0.8434, 0.6871, 0.6844], ["Zr", 0.9386, 0.3763, 0.7252], ["O", 0.5737, 0.3758, 0.7738], ["Zr", 0.1474, 0.1704, 0.7163], ["Zr", 0.7024, 0.0729, 0.839], ["O", 0.9843, 0.9962, 0.9617], ["O", 0.1375, 0.2945, 0.8823], ["O", 0.6812, 0.5779, 0.7365], ["O", 0.6813, 0.353, 0.9601], ["O", 0.171, 0.3447, 0.6864], ["O", 0.7699, 0.5632, 0.83], ["O", 0.3357, 0.6772, 0.8031], ["Zr", 0.317, 0.9508, 0.7221], ["O", 0.8488, 0.1948, 0.6871], ["O", 0.497, 0.006, 0.9586], ["O", 0.3613, 0.6591, 0.96], ["O", 0.499, 0.9589, 0.7531], ["O", 0.4192, 0.1557, 0.9034], ["O", 0.2814, 0.37, 0.8128], ["Zr", 0.8095, 0.7857, 0.7206], ["O", 0.4995, 0.3335, 0.8493], ["O", 0.0341, 0.4068, 0.8109], ["O", 0.0135, 0.2188, 0.7448], ["Ho", 0.3966, 0.085, 0.8488], ["O", 0.5019, 0.8139, 0.9026], ["O", 0.0919, 0.0005, 0.9077], ["Zr", 0.3372, 0.3664, 0.8606], ["Zr", 0.8774, 0.4943, 0.9271], ["O", 0.4709, 0.5891, 0.8555], ["O", 0.9764, 0.7059, 0.9089], ["Zr", 0.9843, 0.2011, 0.7932], ["O", 0.9164, 0.7831, 0.7633], ["O", 0.9276, 0.1712, 0.8441], ["O", 0.9976, 0.0075, 0.6878], ["O", 0.5162, 0.5041, 0.9624], ["O", 0.6644, 0.1626, 0.8773], ["O", 0.3395, 0.6783, 0.6849], ["Ho", 0.6587, 0.0264, 0.9242], ["Zr", 0.6912, 0.6936, 0.8503], ["O", 0.3256, 0.1851, 0.6868], ["Zr", 0.439, 0.4682, 0.7821], ["Zr", 0.6995, 0.3744, 0.8572], ["O", 0.9386, 0.3481, 0.9085]]}, "structure_after_r2scan": {"lattice_angstrom": [[9.228, 5.328, 0.0], [-9.228, 5.328, 0.0], [0.0, 0.0, 42.338]], "sites_fractional": [["Si", 0.9972, 0.501, 0.6481], ["Si", 0.1664, 0.8364, 0.6478], ["Si", 0.9968, 0.9998, 0.6476], ["Si", 0.1647, 0.3355, 0.6468], ["Si", 0.3328, 0.6707, 0.6468], ["Si", 0.331, 0.1699, 0.6476], ["Si", 0.4971, 0.5007, 0.6473], ["Si", 0.6676, 0.8333, 0.6477], ["Si", 0.4963, 0.9997, 0.648], ["Si", 0.665, 0.3361, 0.6473], ["Si", 0.8338, 0.6688, 0.6467], ["Si", 0.8351, 0.1723, 0.6483], ["C", 0.1646, 0.6683, 0.6332], ["C", 0.3328, 0.0035, 0.6329], ["C", 0.1639, 0.1677, 0.6329], ["C", 0.3317, 0.502, 0.6326], ["C", 0.5008, 0.8355, 0.6328], ["C", 0.4979, 0.3348, 0.6326], ["C", 0.6648, 0.6663, 0.6326], ["C", 0.8325, 0.0029, 0.6332], ["C", 0.6654, 0.1678, 0.6338], ["C", 0.8323, 0.5011, 0.6325], ["C", 0.0003, 0.836, 0.6325], ["C", 0.9998, 0.3361, 0.6326], ["Si", 0.1659, 0.6667, 0.5882], ["Si", 0.3334, 0.0008, 0.5881], ["Si", 0.166, 0.1665, 0.588], ["Si", 0.333, 0.5002, 0.5878], ["Si", 0.5004, 0.8338, 0.5881], ["Si", 0.4996, 0.3335, 0.5879], ["Si", 0.666, 0.6663, 0.588], ["Si", 0.8332, 0.0006, 0.5882], ["Si", 0.6663, 0.1665, 0.5884], ["Si", 0.8332, 0.5001, 0.588], ["Si", 0.0003, 0.834, 0.588], ["Si", 0.9999, 0.3337, 0.5879], ["C", 0.1667, 0.5, 0.5731], ["C", 0.3333, 0.8333, 0.5731], ["C", 0.1667, 1.0, 0.5731], ["C", 0.3333, 0.3333, 0.5731], ["C", 0.5, 0.6667, 0.5731], ["C", 0.5, 0.1667, 0.5731], ["C", 0.6667, 0.5, 0.5731], ["C", 0.8333, 0.8333, 0.5731], ["C", 0.6667, 1.0, 0.5731], ["C", 0.8333, 0.3333, 0.5731], ["C", 0.0, 0.6667, 0.5731], ["C", 0.0, 0.1667, 0.5731], ["Si", 0.1667, 0.5, 0.5283], ["Si", 0.3333, 0.8333, 0.5283], ["Si", 0.1667, 1.0, 0.5283], ["Si", 0.3333, 0.3333, 0.5283], ["Si", 0.5, 0.6667, 0.5283], ["Si", 0.5, 0.1667, 0.5283], ["Si", 0.6667, 0.5, 0.5283], ["Si", 0.8333, 0.8333, 0.5283], ["Si", 0.6667, 1.0, 0.5283], ["Si", 0.8333, 0.3333, 0.5283], ["Si", 0.0, 0.6667, 0.5283], ["Si", 0.0, 0.1667, 0.5283], ["C", 0.1667, 0.6667, 0.5134], ["C", 0.3333, 0.0, 0.5134], ["C", 0.1667, 0.1667, 0.5134], ["C", 0.3333, 0.5, 0.5134], ["C", 0.5, 0.8333, 0.5134], ["C", 0.5, 0.3333, 0.5134], ["C", 0.6667, 0.6667, 0.5134], ["C", 0.8333, 0.0, 0.5134], ["C", 0.6667, 0.1667, 0.5134], ["C", 0.8333, 0.5, 0.5134], ["C", 0.0, 0.8333, 0.5134], ["C", 0.0, 0.3333, 0.5134], ["Si", 0.1667, 0.6667, 0.4688], ["Si", 0.3333, 0.0, 0.4688], ["Si", 0.1667, 0.1667, 0.4688], ["Si", 0.3333, 0.5, 0.4688], ["Si", 0.5, 0.8333, 0.4688], ["Si", 0.5, 0.3333, 0.4688], ["Si", 0.6667, 0.6667, 0.4688], ["Si", 0.8333, 0.0, 0.4688], ["Si", 0.6667, 0.1667, 0.4688], ["Si", 0.8333, 0.5, 0.4688], ["Si", 0.0, 0.8333, 0.4688], ["Si", 0.0, 0.3333, 0.4688], ["C", 1.0, 0.5, 0.4541], ["C", 0.1667, 0.8333, 0.4541], ["C", 0.0, 0.0, 0.4541], ["C", 0.1667, 0.3333, 0.4541], ["C", 0.3333, 0.6667, 0.4541], ["C", 0.3333, 0.1667, 0.4541], ["C", 0.5, 0.5, 0.4541], ["C", 0.6667, 0.8333, 0.4541], ["C", 0.5, 1.0, 0.4541], ["C", 0.6667, 0.3333, 0.4541], ["C", 0.8333, 0.6667, 0.4541], ["C", 0.8333, 0.1667, 0.4541], ["Si", 1.0, 0.5, 0.4094], ["Si", 0.1667, 0.8333, 0.4094], ["Si", 0.0, 0.0, 0.4094], ["Si", 0.1667, 0.3333, 0.4094], ["Si", 0.3333, 0.6667, 0.4094], ["Si", 0.3333, 0.1667, 0.4094], ["Si", 0.5, 0.5, 0.4094], ["Si", 0.6667, 0.8333, 0.4094], ["Si", 0.5, 1.0, 0.4094], ["Si", 0.6667, 0.3333, 0.4094], ["Si", 0.8333, 0.6667, 0.4094], ["Si", 0.8333, 0.1667, 0.4094], ["C", 0.1667, 0.6667, 0.3945], ["C", 0.3333, 0.0, 0.3945], ["C", 0.1667, 0.1667, 0.3945], ["C", 0.3333, 0.5, 0.3945], ["C", 0.5, 0.8333, 0.3945], ["C", 0.5, 0.3333, 0.3945], ["C", 0.6667, 0.6667, 0.3945], ["C", 0.8333, 0.0, 0.3945], ["C", 0.6667, 0.1667, 0.3945], ["C", 0.8333, 0.5, 0.3945], ["C", 0.0, 0.8333, 0.3945], ["C", 0.0, 0.3333, 0.3945], ["H", 0.1667, 0.6667, 0.3692], ["H", 0.3333, 0.0, 0.3692], ["H", 0.1667, 0.1667, 0.3692], ["H", 0.3333, 0.5, 0.3692], ["H", 0.5, 0.8333, 0.3692], ["H", 0.5, 0.3333, 0.3692], ["H", 0.6667, 0.6667, 0.3692], ["H", 0.8333, 0.0, 0.3692], ["H", 0.6667, 0.1667, 0.3692], ["H", 0.8333, 0.5, 0.3692], ["H", 0.0, 0.8333, 0.3692], ["H", 0.0, 0.3333, 0.3692], ["Si", 0.002, 0.4989, 0.001], ["Si", 0.1675, 0.8317, 1.0], ["Si", 0.9972, 0.9965, 0.0002], ["Si", 0.1707, 0.3332, 0.0004], ["Si", 0.3375, 0.6628, 0.9985], ["Si", 0.3309, 0.1612, 0.0001], ["Si", 0.5024, 0.4982, 0.0013], ["Si", 0.6672, 0.8303, 0.9982], ["Si", 0.4984, 0.9983, 0.9976], ["Si", 0.6711, 0.334, 0.9999], ["Si", 0.8345, 0.6651, 0.9999], ["Si", 0.8324, 0.1632, 0.9994], ["C", 0.1707, 0.6658, 0.0138], ["C", 0.3341, 0.9977, 0.0146], ["C", 0.1659, 0.1631, 0.0146], ["C", 0.3363, 0.4989, 0.0154], ["C", 0.5018, 0.833, 0.0131], ["C", 0.5005, 0.3296, 0.0142], ["C", 0.6684, 0.6664, 0.0146], ["C", 0.8312, 0.9967, 0.0145], ["C", 0.6663, 0.1649, 0.0136], ["C", 0.8347, 0.4997, 0.0151], ["C", 0.0006, 0.8315, 0.0147], ["C", 0.0003, 0.3306, 0.0145], ["Si", 0.168, 0.6667, 0.059], ["Si", 0.3337, 0.9996, 0.0592], ["Si", 0.1664, 0.1656, 0.0593], ["Si", 0.3338, 0.5001, 0.0596], ["Si", 0.5005, 0.8335, 0.0585], ["Si", 0.4999, 0.3323, 0.0593], ["Si", 0.667, 0.6673, 0.0593], ["Si", 0.8323, 0.999, 0.0592], ["Si", 0.6663, 0.1661, 0.0588], ["Si", 0.8333, 0.4999, 0.0595], ["Si", 0.0, 0.833, 0.0593], ["Si", 0.9997, 0.3325, 0.0592], ["C", 0.1667, 0.5, 0.0742], ["C", 0.3333, 0.8333, 0.0742], ["C", 0.1667, 1.0, 0.0742], ["C", 0.3333, 0.3333, 0.0742], ["C", 0.5, 0.6667, 0.0742], ["C", 0.5, 0.1667, 0.0742], ["C", 0.6667, 0.5, 0.0742], ["C", 0.8333, 0.8333, 0.0742], ["C", 0.6667, 1.0, 0.0742], ["C", 0.8333, 0.3333, 0.0742], ["C", 0.0, 0.6667, 0.0742], ["C", 0.0, 0.1667, 0.0742], ["Si", 0.1667, 0.5, 0.1189], ["Si", 0.3333, 0.8333, 0.1189], ["Si", 0.1667, 1.0, 0.1189], ["Si", 0.3333, 0.3333, 0.1189], ["Si", 0.5, 0.6667, 0.1189], ["Si", 0.5, 0.1667, 0.1189], ["Si", 0.6667, 0.5, 0.1189], ["Si", 0.8333, 0.8333, 0.1189], ["Si", 0.6667, 1.0, 0.1189], ["Si", 0.8333, 0.3333, 0.1189], ["Si", 0.0, 0.6667, 0.1189], ["Si", 0.0, 0.1667, 0.1189], ["C", 0.1667, 0.6667, 0.1338], ["C", 0.3333, 0.0, 0.1338], ["C", 0.1667, 0.1667, 0.1338], ["C", 0.3333, 0.5, 0.1338], ["C", 0.5, 0.8333, 0.1338], ["C", 0.5, 0.3333, 0.1338], ["C", 0.6667, 0.6667, 0.1338], ["C", 0.8333, 0.0, 0.1338], ["C", 0.6667, 0.1667, 0.1338], ["C", 0.8333, 0.5, 0.1338], ["C", 0.0, 0.8333, 0.1338], ["C", 0.0, 0.3333, 0.1338], ["Si", 0.1667, 0.6667, 0.1784], ["Si", 0.3333, 0.0, 0.1784], ["Si", 0.1667, 0.1667, 0.1784], ["Si", 0.3333, 0.5, 0.1784], ["Si", 0.5, 0.8333, 0.1784], ["Si", 0.5, 0.3333, 0.1784], ["Si", 0.6667, 0.6667, 0.1784], ["Si", 0.8333, 0.0, 0.1784], ["Si", 0.6667, 0.1667, 0.1784], ["Si", 0.8333, 0.5, 0.1784], ["Si", 0.0, 0.8333, 0.1784], ["Si", 0.0, 0.3333, 0.1784], ["C", 1.0, 0.5, 0.1932], ["C", 0.1667, 0.8333, 0.1932], ["C", 0.0, 0.0, 0.1932], ["C", 0.1667, 0.3333, 0.1932], ["C", 0.3333, 0.6667, 0.1932], ["C", 0.3333, 0.1667, 0.1932], ["C", 0.5, 0.5, 0.1932], ["C", 0.6667, 0.8333, 0.1932], ["C", 0.5, 1.0, 0.1932], ["C", 0.6667, 0.3333, 0.1932], ["C", 0.8333, 0.6667, 0.1932], ["C", 0.8333, 0.1667, 0.1932], ["Si", 1.0, 0.5, 0.2379], ["Si", 0.1667, 0.8333, 0.2379], ["Si", 0.0, 0.0, 0.2379], ["Si", 0.1667, 0.3333, 0.2379], ["Si", 0.3333, 0.6667, 0.2379], ["Si", 0.3333, 0.1667, 0.2379], ["Si", 0.5, 0.5, 0.2379], ["Si", 0.6667, 0.8333, 0.2379], ["Si", 0.5, 1.0, 0.2379], ["Si", 0.6667, 0.3333, 0.2379], ["Si", 0.8333, 0.6667, 0.2379], ["Si", 0.8333, 0.1667, 0.2379], ["C", 0.1667, 0.6667, 0.2528], ["C", 0.3333, 0.0, 0.2528], ["C", 0.1667, 0.1667, 0.2528], ["C", 0.3333, 0.5, 0.2528], ["C", 0.5, 0.8333, 0.2528], ["C", 0.5, 0.3333, 0.2528], ["C", 0.6667, 0.6667, 0.2528], ["C", 0.8333, 0.0, 0.2528], ["C", 0.6667, 0.1667, 0.2528], ["C", 0.8333, 0.5, 0.2528], ["C", 0.0, 0.8333, 0.2528], ["C", 0.0, 0.3333, 0.2528], ["H", 0.1667, 0.6667, 0.278], ["H", 0.3333, 0.0, 0.278], ["H", 0.1667, 0.1667, 0.278], ["H", 0.3333, 0.5, 0.278], ["H", 0.5, 0.8333, 0.278], ["H", 0.5, 0.3333, 0.278], ["H", 0.6667, 0.6667, 0.278], ["H", 0.8333, 0.0, 0.278], ["H", 0.6667, 0.1667, 0.278], ["H", 0.8333, 0.5, 0.278], ["H", 0.0, 0.8333, 0.278], ["H", 0.0, 0.3333, 0.278], ["O", 0.4806, 0.4905, 0.6867], ["Zr", 0.5254, 0.351, 0.7176], ["O", 0.1704, 0.5866, 0.8646], ["O", 0.3341, 0.156, 0.9605], ["O", 0.1456, 0.4931, 0.7427], ["O", 0.33, 0.3411, 0.7388], ["O", 0.6129, 0.6284, 0.7993], ["Zr", 0.4975, 0.3249, 0.9327], ["O", 0.6905, 0.6923, 0.9011], ["Zr", 0.778, 0.5626, 0.7797], ["O", 0.2154, 0.1179, 0.8538], ["O", 0.9871, 0.4885, 0.6867], ["O", 0.653, 0.2198, 0.82], ["O", 0.8264, 0.1514, 0.9604], ["Ho", 0.0206, 0.1993, 0.9314], ["Zr", 0.3216, 0.5242, 0.7152], ["O", 0.7218, 0.8759, 0.7462], ["Zr", 0.2545, 0.9695, 0.9245], ["O", 0.1636, 0.01, 0.7409], ["O", 0.3333, 0.0481, 0.7972], ["Zr", 0.5579, 0.1427, 0.775], ["O", 0.7324, 0.2215, 0.7433], ["O", 0.8353, 0.6672, 0.961], ["Ho", 0.6711, 0.0102, 0.7164], ["Zr", 0.0458, 0.705, 0.8632], ["O", 0.656, 0.3412, 0.686], ["Zr", 0.4925, 0.6409, 0.9292], ["Zr", 0.8776, 0.8225, 0.9269], ["O", 0.9061, 0.4823, 0.8664], ["O", 0.9218, 0.816, 0.8567], ["O", 0.6653, 0.8487, 0.8384], ["Ho", 0.392, 0.735, 0.8554], ["O", 0.4799, 0.9353, 0.8282], ["O", 0.7501, 0.0666, 0.7925], ["O", 0.8549, 0.9986, 0.9019], ["O", 0.9101, 0.495, 0.7621], ["O", 0.1783, 0.8465, 0.6861], ["Zr", 0.0244, 0.3778, 0.8626], ["O", 0.026, 0.0327, 0.8046], ["O", 0.0763, 0.73, 0.8139], ["O", 0.1959, 0.7889, 0.757], ["O", 0.9967, 0.5016, 0.9626], ["O", 0.4869, 0.9882, 0.6871], ["Zr", 0.1218, 0.9157, 0.7848], ["O", 0.1787, 0.3335, 0.9627], ["O", 0.1699, 0.8416, 0.9613], ["O", 0.2489, 0.8658, 0.8783], ["O", 0.6668, 0.821, 0.9576], ["O", 0.6796, 0.8352, 0.6864], ["O", 0.4413, 0.6154, 0.7525], ["Zr", 0.1393, 0.6011, 0.7836], ["Zr", 0.0089, 0.033, 0.8629], ["O", 0.4487, 0.1488, 0.7355], ["O", 0.4084, 0.4257, 0.908], ["Ho", 0.562, 0.8107, 0.7841], ["O", 0.6757, 0.4115, 0.9029], ["O", 0.8399, 0.6804, 0.6846], ["Zr", 0.932, 0.3645, 0.7246], ["O", 0.5675, 0.36, 0.7741], ["Zr", 0.1419, 0.1588, 0.7164], ["Zr", 0.6911, 0.0539, 0.84], ["O", 0.982, 0.9913, 0.9614], ["O", 0.1292, 0.2776, 0.8825], ["O", 0.6711, 0.5622, 0.7368], ["O", 0.6795, 0.3474, 0.9603], ["O", 0.1665, 0.3364, 0.6867], ["O", 0.7582, 0.5457, 0.8303], ["O", 0.3282, 0.6628, 0.8034], ["Zr", 0.3117, 0.9361, 0.7222], ["O", 0.842, 0.1854, 0.6874], ["O", 0.4957, 0.0006, 0.9586], ["O", 0.358, 0.6539, 0.9602], ["O", 0.4928, 0.9439, 0.7529], ["O", 0.4131, 0.1468, 0.9033], ["O", 0.2803, 0.3587, 0.8141], ["Zr", 0.7976, 0.7686, 0.7212], ["O", 0.4904, 0.3135, 0.8492], ["O", 0.0277, 0.3883, 0.8099], ["O", 0.0034, 0.2024, 0.7444], ["Ho", 0.3874, 0.0679, 0.8491], ["O", 0.4973, 0.8035, 0.9024], ["O", 0.0863, 0.9832, 0.9076], ["Zr", 0.3316, 0.3494, 0.8614], ["Zr", 0.8724, 0.4777, 0.9272], ["O", 0.4633, 0.5736, 0.8566], ["O", 0.9668, 0.6868, 0.9085], ["Zr", 0.9682, 0.1803, 0.7926], ["O", 0.907, 0.7668, 0.7633], ["O", 0.9173, 0.1547, 0.8439], ["O", 0.997, 0.0039, 0.6872], ["O", 0.5139, 0.4978, 0.9624], ["O", 0.6551, 0.1446, 0.8782], ["O", 0.3362, 0.6718, 0.6856], ["Ho", 0.6546, 0.0123, 0.925], ["Zr", 0.6836, 0.6787, 0.8511], ["O", 0.325, 0.1812, 0.6869], ["Zr", 0.4314, 0.4528, 0.7823], ["Zr", 0.6909, 0.3565, 0.8575], ["O", 0.9353, 0.3363, 0.9083]]}, "definitions": "The barrier for holes is the channel's valence edge less the insulator's, and that for electrons is the insulator's conduction edge less the channel's. By our own rule, the glass's valence edge passes over one filled level for every 20 anions, which in oxides usually puts it 0.2 to 0.7 eV under the highest, and with nitrogen can put it further. Its conduction edge passes over up to as many empty levels that are spread over fewer than ten atoms.", "run_times": ["r²SCAN and HSE06 on the channel's crystal in our DFT code (8 atoms): 8 s on 16 vCPUs (Intel Xeon).", "melt, quench and vibrations of the glass with PET-MAD, 6 runs (87 atoms): 1,401 to 1,498 s each on 4 vCPUs (AMD EPYC).", "r²SCAN relaxation of the glass in our DFT code, 6 runs (87 atoms): 111 to 267 s each on 16 vCPUs (AMD EPYC, Intel Xeon).", "levels of the glass in our DFT code, once with HSE06 and twice with dielectric-dependent PBE0, 6 runs (87 atoms): 180 to 390 s each on 16 vCPUs (AMD EPYC, Intel Xeon).", "melt and quench of the insulator on the channel with PET-MAD, 10 runs (267 atoms): 757 to 2,320 s each on 16 vCPUs (AMD EPYC, Intel Xeon).", "r²SCAN relaxation of the stack in our DFT code, 10 runs (363 atoms): 226 to 630 s each on 16 vCPUs (AMD EPYC, Intel Xeon)."]}